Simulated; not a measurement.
{"formula": "CaCoIn6", "space_group": "P4/mmm", "property": "relaxed structure and formation energy", "method": {"name": "r²SCAN", "program": "dft", "known_error": "On magnetic metals in our tests, it missed measured formation enthalpies by 0.08 eV per atom and volumes by 2% on average. Its competing phases and elements may have used any of our builds. Put on one zero, their energies agreed within 0.13 meV per atom in nine of ten, but about one magnetic run in fifty ended in another state."}, "notes": ["The hull is built from a list of measured and predicted phases of these elements, in the same method. Most of those were relaxed by a learned potential and then loosely by DFT, which in a few left the potential's cell as it was.", "In our tests the cohesive energies of 22 transition metals missed by 0.4 eV per atom on average, and a compound carries its elements' errors in proportion.", "The states at the Fermi level are averaged over about 0.1 eV.", "A label such as In1 counts that element's sites, in the structure's order.", "Our list of phases has no other structure of this formula, so none was compared.", "r²SCAN puts the magnetic metals Cr, Fe and Co too low in energy beside many of their compounds, so one that has been made can seem unstable, most of all where that element is among its competing phases. In our tests, the formation energies of CoSb, Co₂P, Zr₂Co, HfCo₂, FeGe, FeSi and Cr₃Si lay about 0.1 to 0.2 eV per atom above measured ones, but those of Pt's alloys with Cr or Fe (CrPt₃, FePt, FePt₃ and Fe₃Pt) lay about as far below."], "caution": "Some of these results are doubtful; see the notes after them.", "values": {"formation_energy_eV_per_atom": -0.152, "energy_above_hull_meV_per_atom": 76, "cohesive_energy_eV_per_atom": 2.8, "band_gap_eV": 0.0, "states_at_fermi_level_per_eV_per_atom": 0.46, "unenhanced_sommerfeld_coefficient_mJ_per_K2_per_mol_of_atoms": 1.08, "density_g_per_cm3": 6.74, "volume_Å3_per_atom": 24.25, "magnetic_order": "antiferromagnetic", "kind_of_order_is_decided_in_this_method": true, "net_moment_μB_per_formula_unit": 0.0, "dimensions_of_bonding": 3, "is_polar": false, "nearest_neighbours_Å": {"Co–In": 2.69, "In–In": 2.79, "Ca–In": 3.43}, "neighbours": {"Ca": "16 In (8 at 3.43 and 8 at 4.07 Å)", "Co": "8 In at 2.69 Å [cube]", "In1": "5 In (1 at 2.79 and 4 at 3.00 Å) and 4 Ca at 3.43 Å", "In2": "2 Co at 2.69 Å (111° apart), 7 In (2 at 3.00, 1 at 3.03 and 4 at 3.14 Å) and 2 Ca at 4.07 Å"}, "lowest_mixture_of_other_formulas": [{"formula": "CoIn3", "space_group": "P4_2/mnm", "share_of_atoms": 0.5, "formation_energy_eV_per_atom": -0.011, "structure_is_from": "the Materials Project"}, {"formula": "CaIn2", "space_group": "P6_3/mmc", "share_of_atoms": 0.375, "formation_energy_eV_per_atom": -0.594, "structure_is_from": "the Materials Project"}, {"formula": "In", "share_of_atoms": 0.125}], "energy_above_that_mixture_meV_per_atom": 76}, "structure": {"cell": {"a": 4.44, "c": 9.842}, "sites": [["Ca", "1a", 0, 0, 0], ["Co", "1b", 0, 0, 0.5], ["In", "2h", 0.5, 0.5, 0.1416], ["In", "4i", 0, 0.5, 0.3462]], "relaxed_in": "r²SCAN", "before_relaxation": {"source": "a guess, made by putting other elements into a known structure and scaling its cell", "space_group": "P4/mmm", "cell": {"a": 4.591, "c": 9.081}, "sites": [["Ca", "1a", 0, 0, 0], ["Co", "1b", 0, 0, 0.5], ["In", "2h", 0.5, 0.5, 0.1495], ["In", "4i", 0, 0.5, 0.3413]]}}, "notes_on_the_results": {"notes": ["DFT reaches this structure both by itself and after a learned potential has taken the relaxation's first steps. No distortion of lower symmetry was looked for, except any that an order of spins or orbitals brings, so the crystal may be unstable against one.", "The formation energy is relative to fcc Ca, ferromagnetic fcc Co (lower in r²SCAN than its usual form) and tetragonal In.", "Only some starts reach its moments, and DFT often gives such a metal moments that the real one lacks, so this one's may not be real."]}, "run_times": {"relaxation_and_ground_state": ["The learned potential PET-OMat, first guess at the structure, which DFT may not use (8 atoms): 7 s on 4 vCPUs (AMD EPYC).", "r²SCAN single point, 19 runs: from 7 s (8 atoms, 200 k-points, light settings) to 25 s (16 atoms, 98 k-points, spin-polarised, light settings) on 4 vCPUs (AMD EPYC), summing to 4.7 min.", "r²SCAN single point, 5 runs (spin-polarised): from 17 s (16 atoms, 96 k-points, light settings) to 26 s (16 atoms, 243 k-points) on 16 vCPUs (AMD EPYC), summing to 1.7 min.", "r²SCAN relaxation, 4 runs: from 14 s (8 atoms, 486 k-points, 5 steps) to 22 s (16 atoms, 100 k-points, spin-polarised, 5 steps) on 16 vCPUs (AMD EPYC), summing to 68 s.", "r²SCAN relaxation, 4 runs (8 atoms): from 7 s (72 k-points, 2 steps) to 29 s (72 k-points, spin-polarised, 6 steps) on 4 vCPUs (AMD EPYC), summing to 80 s.", "r²SCAN single point with band energies (16 atoms, 243 k-points, bands at 65 k-points, spin-polarised): 30 s on 16 vCPUs (AMD EPYC).", "Together these used 78 vCPU-minutes."]}}